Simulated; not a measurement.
{"formula": "Rb2PuF5", "space_group": "Pnma", "property": "electric field gradients and quadrupole couplings", "method": {"name": "r²SCAN+U (U = 1 eV on Pu)", "program": "dft", "known_error": "In our tests on 74 crystals, none a known magnet or with a U, 83 quadrupole couplings lay typically 10% from the measured ones, but small ones can be far off, and in four salts with nearly degenerate d orbitals Fe's Mössbauer splittings were mostly 1.6 to 3 times too large."}, "notes": ["The gradients are for atoms at rest. Vzz is the tensor's principal value of largest size. A coupling is the size of eQVzz/h, for the isotope's tabulated quadrupole moment Q (Stone, IAEA, INDC(NDS)-0833, 2021). A site's number counts its element's sites in the structure's order.", "Spin–orbit coupling is left out, which can move the gradients at and beside Pu. In our tests it moved some heavy elements' by next to nothing, and Bi's in Bi₂Se₃ by over half.", "The gradients are those of the magnetic state, whose order, uneven filling of the orbitals or slight distortion can give a site a gradient or an asymmetry that the structure's symmetry forbids. Where it makes a site's atoms differ, the largest is given. An NQR line leaves out the hyperfine field of that order, which would split it.", "The remaining notes are on the crystal's structure and ground state.", "With spin–orbit coupling a gap in r²SCAN+U is usually too narrow, so it needn't be nearer the real one than the gap without.", "r²SCAN+U can choose the wrong magnetic order, or give one to a crystal that really has none."], "caution": "Some of these results are doubtful; see the notes after them.", "structure": {"cell": {"a": 11.288, "b": 7.788, "c": 6.839}, "sites": [["Rb", "8d", 0.1691, 0.0034, 0.0394], ["Pu", "4c", 0.0013, 0.25, 0.5538], ["F", "4c", 0.0128, 0.25, 0.8923], ["F", "4c", 0.1716, 0.25, 0.3721], ["F", "4c", 0.3083, 0.25, 0.8446], ["F", "8d", 0.0746, 0.5297, 0.6499]], "relaxed_in": "r²SCAN+U (U = 1 eV on Pu)", "starting_structure": "a calculated one from the Alexandria database"}, "values": {"sites": {"Rb": {"Vzz_1e21_V_per_m2": -3.06, "asymmetry": 0.93, "Vzz_axis": "at 30° to its shortest bond (to F)", "isotope": "87Rb", "quadrupole_coupling_size_MHz": 9.89, "highest_NQR_line_MHz": 5.61}, "Pu": {"Vzz_1e21_V_per_m2": null}, "F1": {"Vzz_1e21_V_per_m2": 2.66, "asymmetry": 0.15}, "F2": {"Vzz_1e21_V_per_m2": 1.64, "asymmetry": 0.15}, "F3": {"Vzz_1e21_V_per_m2": 2.2, "asymmetry": 0.67}, "F4": {"Vzz_1e21_V_per_m2": 1.72, "asymmetry": 0.69}}}, "ground_state": {"method": "r²SCAN+U", "program": "dft", "energy_above_hull_meV_per_atom": 0, "magnetic_order": "antiferromagnetic"}, "notes_on_the_results": {"notes": ["In 10²¹ V/m², Vzz comes out as −24.8 (asymmetry 0.58) at Pu. That isn't given as a value, since the f shell may be partly filled, and this calculation can't be relied on for which of its orbitals are filled.", "Where the asymmetry is near 1, Vzz's sign and axis say little.", "The remaining notes are on the crystal's structure and ground state.", "The ground state's moments on plutonium are the spins alone, without the orbital moments that spin–orbit coupling brings. The real moments on plutonium, and their order, may be quite different, or they may vanish.", "The electrons with a U may settle in several states, and this is the lowest that a search found in this cell.", "The ground state's band edges weren't searched for again with spin–orbit coupling, so its gap with that may be too wide."]}, "run_times": {"this_property": ["r²SCAN+U single point with electric field gradients (32 atoms, 72 k-points, spin-polarised): 2.2 min on 16 vCPUs (Intel Xeon)."]}}